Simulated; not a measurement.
{"formula": "Ca2Co2GeC", "space_group": "Immm", "property": "magnetic ground state among collinear orders", "method": {"name": "r²SCAN", "program": "dft", "known_error": "On metals of V to Ni other than oxides and halides in our tests, it told rightly whether a magnet has a net moment or is an antiferromagnet in 82 of 96, made strong magnets' net moments 14% too large on average, and gave moments to 13 of 22 that have no magnetic order. Its competing phases and elements may have used any of our builds. Put on one zero, their energies agreed within 0.13 meV per atom in nine of ten, but about one magnetic run in fifty ended in another state."}, "notes": ["The moments are spins alone, and a site's is that within a sphere whose radius is about 0.4 of its atom's shortest bond.", "r²SCAN puts the magnetic metals Cr, Fe and Co too low in energy beside many of their compounds, so one that has been made can seem unstable, most of all where that element is among its competing phases.", "Plain r²SCAN's moments in the antiferromagnetic metals that we tested were about right where the measured ones are large, but 1 to 2 μB too high where those are about 2 μB or less. Plain r²SCAN also gives moments, small or large, to many metals that have no magnetic order."], "caution": "Some of these results are doubtful; see the notes after them.", "structure": {"cell": {"a": 3.94, "b": 6.007, "c": 8.884}, "sites": [["Ca", "4i", 0, 0, 0.3129], ["Co", "4g", 0, 0.2079, 0], ["Ge", "2b", 0, 0.5, 0.5], ["C", "2d", 0.5, 0, 0.5]], "relaxed_in": "r²SCAN", "starting_structure": "a calculated one, made by putting other elements into a structure from the Materials Project or the Crystallography Open Database and relaxing it with the learned potential PET-OMat"}, "values": {"magnetic_order": "antiferromagnetic", "kind_of_order_is_decided_in_this_method": true, "net_moment_μB_per_formula_unit": 0.0, "site_moments_μB": {"Co": [0.76, -0.76]}, "list_of_orders": [{"order": "the ground state's order (spins opposed in none of the Co–Co pairs at 2.51 Å, all at 3.48 Å and none at 3.92 Å)", "energy_meV_per_magnetic_atom": -29}, {"order": "spins opposed in all of the Co–Co pairs at 2.51 Å, all at 3.48 Å and all at 3.92 Å", "energy_meV_per_magnetic_atom": -21}, {"order": "spins opposed in none of the Co–Co pairs at 2.51 Å, all at 3.48 Å and all at 3.92 Å (0.6 μB on Co)", "energy_meV_per_magnetic_atom": -11.9}, {"order": "spins opposed in all of the Co–Co pairs at 2.51 Å, all at 3.48 Å and none at 3.92 Å (0.4 μB on Co)", "energy_meV_per_magnetic_atom": -1.1}, {"order": "no moments", "energy_meV_per_magnetic_atom": 0}]}, "ground_state": {"method": "r²SCAN", "program": "dft", "energy_above_hull_meV_per_atom": 66}, "notes_on_the_results": {"notes": ["By their coarse meshes of k-points, the list's energies can be several meV off.", "Spins are parallel out to 2.50 Å, and opposed in all of the Co–Co pairs at 3.51 Å and in none at 3.94 Å. The spins form (011) layers 2.1 to 2.9 Å apart, two up and two down.", "This is the lowest state found from 12 collinear starts. The list's distances and energies, per Co, are from rougher runs with fewer k-points, on the structure relaxed from parallel spins. With the two compared states relaxed and with the full k-points, this state lies 30 meV per Co below the state without moments."]}}